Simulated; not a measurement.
{"formula": "Zr2NbAl", "space_group": "P4/mmm", "property": "relaxed structure and formation energy", "method": {"name": "r²SCAN", "program": "dft", "known_error": "On alloys and other crystals with few anions or none in our tests, it missed measured formation enthalpies by 0.05 eV per atom and volumes by 1.5% on average. Its competing phases and elements may have used any of our builds. Put on one zero, their energies agreed within 0.13 meV per atom in nine of ten, but about one magnetic run in fifty ended in another state."}, "notes": ["A learned potential took the relaxation's first steps, and DFT finished it. No distortion of lower symmetry was looked for, except any that an order of spins or orbitals brings, so the crystal may be unstable against one.", "The hull is built from a list of measured and predicted phases of these elements, in the same method. Most of those were relaxed by a learned potential and then loosely by DFT, which in a few left the potential's cell as it was.", "In our tests the cohesive energies of 22 transition metals missed by 0.4 eV per atom on average, and a compound carries its elements' errors in proportion.", "The states at the Fermi level are averaged over about 0.1 eV.", "The formation energy is relative to ω-Zr (lower in r²SCAN than its usual form), bcc Nb and fcc Al."], "values": {"formation_energy_eV_per_atom": -0.223, "energy_above_hull_meV_per_atom": 80, "cohesive_energy_eV_per_atom": 5.57, "band_gap_eV": 0.0, "states_at_fermi_level_per_eV_per_atom": 1.07, "unenhanced_sommerfeld_coefficient_mJ_per_K2_per_mol_of_atoms": 2.53, "density_g_per_cm3": 6.29, "volume_Å3_per_atom": 19.95, "magnetic_order": "none", "dimensions_of_bonding": 3, "is_polar": false, "nearest_neighbours_Å": {"Zr–Nb": 2.95, "Zr–Al": 2.97}, "neighbours": {"Zr": "4 Nb at 2.95 Å, 4 Al at 2.97 Å and 6 Zr (1 at 3.20, 1 at 3.28 and 4 at 3.51 Å)", "Nb": "8 Zr at 2.95 Å, 2 Al at 3.24 Å and 4 Nb at 3.51 Å", "Al": "8 Zr at 2.97 Å and 2 Nb at 3.24 Å"}, "shortest_distances_of_other_pairs_Å": {"Al–Al": 3.51}, "lowest_mixture_of_other_formulas": [{"formula": "Zr3Al", "space_group": "Pm-3m", "share_of_atoms": 0.4, "formation_energy_eV_per_atom": -0.309, "structure_is_from": "the Materials Project"}, {"formula": "Zr4Al3", "space_group": "P6/mmm", "share_of_atoms": 0.35, "formation_energy_eV_per_atom": -0.512, "structure_is_from": "the Materials Project"}, {"formula": "Nb", "share_of_atoms": 0.25}], "energy_above_that_mixture_meV_per_atom": 80}, "structure": {"cell": {"a": 3.508, "c": 6.484}, "sites": [["Zr", "2g", 0, 0, 0.2467], ["Nb", "1c", 0.5, 0.5, 0], ["Al", "1d", 0.5, 0.5, 0.5]], "relaxed_in": "r²SCAN", "before_relaxation": {"source": "a calculated one from the Alexandria database", "space_group": "P4/mmm", "cell": {"a": 3.518, "c": 6.474}, "sites": [["Zr", "2g", 0, 0, 0.2484], ["Nb", "1c", 0.5, 0.5, 0], ["Al", "1d", 0.5, 0.5, 0.5]]}}, "notes_on_the_results": {"notes": ["Another structure of this formula, one built by analogy with a form of Ti₂NbAl, in space group Cmcm, lies 29 meV per atom below the crystal. That structure has a formation energy of −0.252 eV per atom and 19.8 Å³ per atom, and is listed with 8 atoms in its primitive cell. On its own mesh of k-points, that structure's gap is zero in r²SCAN.", "No lower state came from starting with parallel or opposed spins. The first, coarse run had moments, which died in the relaxation."]}, "run_times": {"relaxation_and_ground_state": ["The learned potential PET-MAD, first guess at the structure, which DFT may not use (4 atoms): 10 s on 4 vCPUs (AMD EPYC).", "r²SCAN single point, 18 runs: from 6 s (4 atoms, 500 k-points, light settings) to 20 s (8 atoms, 200 k-points, spin-polarised, light settings) on 4 vCPUs (Intel Xeon), summing to 3.3 min.", "r²SCAN relaxation, 2 runs (4 atoms, 486 k-points, spin-polarised, 5 steps): 13 to 19 s each on 4 vCPUs (Intel Xeon).", "r²SCAN relaxation (4 atoms, 2,700 k-points, 6 steps): 10 s on 16 vCPUs (Intel Xeon).", "r²SCAN single point with band energies (4 atoms, 512 k-points, bands at 242 k-points): 12 s on 4 vCPUs (Intel Xeon).", "Together these used 19 vCPU-minutes."]}}